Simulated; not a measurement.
{"formula": "RhSbS4", "space_group": "C2/m", "property": "phonon spectrum", "method": {"name": "harmonic phonons by finite displacements in r²SCAN+rVV10", "program": "The DFT code for the forces and phonopy 4.13 for the interpolation, with our own scripts for the force constants and sums", "known_error": "In our tests of r²SCAN on insulators without moments, the highest optical frequency at Γ, without any longitudinal shift, was typically 1.3% from the measured one (91 crystals) and the entropy at 298 K 1.2% (62), with nine in ten within about 6 and 4%, but one soft polar mode was 30% too low."}, "notes": ["The force constants are from frozen waves at 6 distinct wavevectors, on a superlattice that is at least 7 Å across.", "The LO–TO splitting is from Born charges and ε∞ found by perturbation theory with r²SCAN.", "The optical frequencies at Γ are without the shift of the longitudinal modes.", "The sums over the modes are given whether or not the crystal survives to each temperature, and leave out anharmonicity and thermal expansion.", "An instability between the calculated wavevectors could be missed, as could a weak one to a uniform strain.", "The Debye temperature is that of a Debye spectrum with the same mean frequency, and can lie far from the usual one, which rests on the sound waves.", "The dispersion's lines are in the reciprocal axes of the conventional cell, and run from Γ up to the wave that doubles the primitive cell. A point with * is interpolated, which is least sure for the lowest branches, and can make a real mode imaginary. At ζ = 0 the longitudinal modes have their shift for that direction. On a superlattice under 10 Å across, a low mode with * can be off by half or more, as one was in our test of HfVGe.", "Wavevectors q are in the reciprocal axes of the conventional cell.", "The values leave out spin–orbit coupling.", "The remaining notes are on the crystal's structure and ground state.", "The gap in r²SCAN+rVV10 is typically 20 to 30% too narrow, by our tests."], "caution": "Some of these results are doubtful; see the notes after them.", "structure": {"cell": {"a": 11.545, "b": 3.573, "c": 6.148, "beta": 100.78}, "sites": [["Rh", "2a", 0, 0, 0], ["Sb", "2d", 0, 0.5, 0.5], ["S", "4i", 0.1236, 0, 0.3546], ["S", "4i", 0.3873, 0, 0.1127]], "relaxed_in": "r²SCAN+rVV10", "starting_structure": "a calculated one from the Alexandria database"}, "values": {"has_imaginary_modes": false, "highest_frequency_cm-1": 367, "optical_frequencies_at_gamma_cm-1": [122, 125, 190, 249, 251, 264, 273, 276, 291, 303, 304, 319, 340, 341, 364], "highest_longitudinal_frequency_at_gamma_cm-1": 365, "frequencies_at_zone_boundary_cm-1": {"q = (1, 0, 0)": [28, 30, 51, 122, 122, 195, 242, 257, 266, 269, 272, 294, 297, 300, 324, 336, 347, 367], "q = (1, 0, 1/2)": [58, 75, 83, 104, 148, 157, 233, 259, 276, 279, 291, 292, 293, 310, 326, 327, 352, 354], "q = (0, 0, 1/2)": [60, 79, 81, 104, 152, 157, 230, 259, 277, 279, 286, 292, 297, 313, 321, 329, 351, 353], "q = (1/2, 1/2, 0)": [78, 126, 134, 181, 197, 221, 246, 265, 268, 274, 288, 296, 301, 304, 307, 322, 334, 342], "q = (1/2, 1/2, 1/2)": [85, 127, 134, 138, 199, 216, 248, 258, 259, 273, 280, 287, 298, 308, 327, 332, 332, 353]}, "dispersion_cm-1": {"(ζ, 0, 0)": {"ζ = 0": [0, 0, 0, 122, 128, 190, 249, 251, 264, 273, 276, 291, 303, 304, 319, 341, 342, 364], "ζ = 1/4*": [11, 12, 19, 122, 127, 191, 247, 253, 264, 273, 275, 291, 302, 303, 320, 340, 344, 365], "ζ = 1/2*": [20, 22, 36, 122, 125, 192, 245, 255, 266, 272, 273, 292, 300, 302, 322, 338, 345, 366], "ζ = 3/4*": [26, 28, 47, 122, 123, 194, 243, 256, 266, 270, 272, 293, 298, 301, 323, 336, 346, 367], "ζ = 1": [28, 30, 51, 122, 122, 195, 242, 257, 266, 269, 272, 294, 297, 300, 324, 336, 347, 367]}, "(0, ζ, 0)": {"ζ = 0": [0, 0, 0, 125, 142, 190, 249, 263, 264, 273, 276, 303, 304, 308, 319, 340, 341, 364], "ζ = 1/4*": [60, 82, 129, 138, 187, 199, 248, 262, 266, 270, 288, 301, 301, 308, 314, 326, 336, 352], "ζ = 1/2*": [78, 126, 134, 181, 197, 221, 246, 265, 268, 275, 286, 295, 301, 304, 307, 322, 334, 342], "ζ = 3/4*": [67, 90, 129, 141, 183, 203, 246, 267, 268, 272, 283, 294, 296, 309, 310, 329, 333, 353], "ζ = 1": [28, 30, 51, 122, 122, 195, 242, 257, 266, 269, 272, 294, 297, 300, 324, 336, 347, 367]}, "(0, 0, ζ)": {"ζ = 0": [0, 0, 0, 122, 125, 215, 249, 251, 264, 273, 276, 291, 304, 305, 319, 341, 344, 365], "ζ = 1/8*": [15, 27, 42, 120, 121, 213, 243, 256, 262, 274, 279, 290, 303, 307, 320, 340, 344, 364], "ζ = 1/4*": [30, 51, 83, 109, 116, 203, 236, 258, 265, 276, 283, 291, 301, 309, 320, 337, 345, 360], "ζ = 3/8*": [48, 71, 92, 109, 121, 183, 232, 259, 273, 277, 286, 291, 299, 313, 319, 333, 348, 356], "ζ = 1/2": [60, 79, 81, 104, 152, 157, 230, 259, 277, 279, 286, 292, 297, 313, 321, 329, 351, 353]}}, "density_of_states": {"bin_width_cm-1": 20, "percent_of_modes": [0, 1, 2, 4, 3, 4, 7, 2, 3, 5, 3, 1, 8, 14, 13, 12, 11, 7, 1]}, "mean_frequency_cm-1": 242, "mean_frequency_by_element_cm-1": {"Rh": 207, "Sb": 155, "S": 272}, "debye_temperature_of_the_mean_frequency_K": 463, "widest_gap_cm-1": 9, "branch_groups": [{"branches": 6, "range_cm-1": [0, 221], "kinetic_energy_percent": {"Sb": 41, "S": 31, "Rh": 28}}, {"branches": 12, "range_cm-1": [230, 367], "kinetic_energy_percent": {"S": 85, "Rh": 11}}], "zero_point_energy_meV_per_atom": 44.9, "vibrational_free_energy_meV_per_atom": {"50 K": 45, "100 K": 43, "200 K": 30, "298 K": 9, "600 K": -98, "1000 K": -298}, "vibrational_entropy_J_per_K_mol_atoms": {"50 K": 1.8, "100 K": 6.4, "200 K": 16.9, "298 K": 25.2, "600 K": 41.5, "1000 K": 54.0}, "isochoric_heat_capacity_J_per_K_mol_atoms": {"50 K": 3.6, "100 K": 10.6, "200 K": 19.2, "298 K": 22.0, "600 K": 24.2, "1000 K": 24.7}, "isochoric_specific_heat_at_298_K_J_per_g_K": 0.375, "mean_on_site_force_constant_N_per_m": {"Rh": 304, "Sb": 226, "S": 149}, "rms_displacement_along_one_axis_at_298_K_Å": {"Rh": 0.069, "Sb": 0.081, "S": 0.083}, "rms_displacement_along_one_axis_at_0_K_Å": {"Rh": 0.032, "Sb": 0.035, "S": 0.048}, "rms_displacement_by_axis_at_298_K_Å": {"Rh": {"a": 0.081, "b": 0.06, "c": 0.061}, "Sb": {"a": 0.103, "b": 0.067, "c": 0.068}, "S": {"a": 0.089, "b": 0.079, "c": 0.081}}}, "ground_state": {"method": "r²SCAN+rVV10", "program": "dft", "energy_above_hull_meV_per_atom": 0, "magnetic_order": "none"}, "notes_on_the_results": {"notes": ["The zone's boundary is listed only where a wave doubles the cell. The softest mode there has 36% of its kinetic energy on Sb, 35% on S and 29% on Rh, and moves the atoms mostly along b.", "The displacements are rough, since they rest on long waves that slide layers, chains or molecules past one another."]}, "run_times": {"this_property": ["r²SCAN+rVV10 single point, 17 runs (6 atoms, 192 k-points): 14 to 21 s each on 4 vCPUs (AMD EPYC), summing to 5.2 min.", "r²SCAN+rVV10 single point, 41 runs (12 atoms, 96 k-points): 8 to 13 s each on 16 vCPUs (AMD EPYC), summing to 7.0 min.", "r²SCAN DFPT permittivity and Born charges with their ground state (6 atoms, 128 k-points, 432-point k-mesh for the density and further k-points of its own for the field's response): 26 s on 16 vCPUs (AMD EPYC).", "phonopy, phonon spectrum and thermal properties from given force constants (6 atoms): 2 s on 4 vCPUs (AMD EPYC).", "phonopy, phonon density of states from given force constants (6 atoms): 3 s on 4 vCPUs (AMD EPYC).", "phonopy, phonon dispersion from given force constants (6 atoms): 2 s on 4 vCPUs (AMD EPYC).", "Together these used 2.3 vCPU-hours."]}}